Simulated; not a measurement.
{"formula": "Ag2PdRuF8", "space_group": "P-1", "property": "altermagnetism and spin splitting", "method": {"name": "r²SCAN", "program": "dft", "known_error": "Its classing of a given order agreed with a second analysis for all 137 antiferromagnets in our tests, so it is as sure as the calculated order and structure."}, "notes": ["In the calculated order, spins are opposed in all of the Ru–Ru pairs at 4.75 Å and in none at 5.24 Å. The real crystal's pattern can be another.", "The remaining notes are on the crystal's structure and ground state.", "r²SCAN can choose the wrong magnetic order, or give one to a crystal that really has none."], "caution": "The crystal's structure or ground state is in some doubt; see the notes after the results.", "values": {"is_altermagnet": false, "largest_spin_moment_within_a_sphere_μB": 1.14}, "structure": {"cell": {"a": 4.75, "b": 5.235, "c": 7.03, "alpha": 87.22, "beta": 90.59, "gamma": 87.19}, "sites": [["Ag", "2i", 0.4451, 0.5186, 0.7444], ["Pd", "1a", 0, 0, 0], ["Ru", "1b", 0, 0, 0.5], ["F", "2i", 0.148, 0.1227, 0.7407], ["F", "2i", 0.1112, 0.2962, 0.3497], ["F", "2i", 0.3007, 0.7296, 1.0144], ["F", "2i", 0.3385, 0.8036, 0.4614]], "relaxed_in": "r²SCAN", "starting_structure": "a calculated one from the Alexandria database"}, "ground_state": {"method": "r²SCAN", "program": "dft", "energy_above_hull_meV_per_atom": 36, "magnetic_order": "antiferromagnetic"}, "notes_on_the_results": {"notes": ["It isn't an altermagnet, since a translation takes one spin's atoms to the other's, which makes the two spins' bands the same at every k-point. None of the orders that were searched is one.", "The remaining notes are on the crystal's structure and ground state.", "Without a U, the gap in r²SCAN of a compound with moments on an open d shell can be several times too narrow.", "The ground state leaves out spin–orbit coupling, which is strong on Ru, and can change or remove the moments, and with them the order and any gap."]}}